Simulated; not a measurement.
{"formula": "Sr8ZnAl2", "space_group": "C2/m", "property": "orbital make-up of the electronic states", "method": {"name": "r²SCAN, with Löwdin's projections of the states", "program": "our DFT code", "known_error": "In our tests on 61 crystals, our DFT code and VASP agreed within 0.05 eV on a centre and 1 point on a share nine times in ten, but another choice of orbitals often changes a share by 10 to 60% of itself, and typically moves a centre by 0.1 eV, or by 0.3 for an early metal's d and 0.7 for a metal's p."}, "notes": ["Our DFT code projects the states on free atoms' orbitals, made orthogonal by Löwdin's method, and our own script averages over energy, so counts and shares are approximate.", "The remaining notes are on the crystal's structure and ground state.", "r²SCAN can give a metal moments that are too large, or that the real one lacks, and can choose the wrong order."], "caution": "The crystal's structure or ground state is in some doubt; see the notes after the results.", "structure": {"cell": {"a": 20.416, "b": 5.697, "c": 7.969, "beta": 108.66}, "sites": [["Sr", "4i", 0.0974, 0, 0.4419], ["Sr", "4i", 0.1654, 0, 0.9587], ["Sr", "4i", 0.2939, 0, 0.6915], ["Sr", "4i", 0.4698, 0, 0.2088], ["Zn", "2a", 0, 0, 0], ["Al", "4i", 0.3176, 0, 0.2969]], "relaxed_in": "r²SCAN", "starting_structure": "a calculated one from the Alexandria database"}, "values": {"filled_shells": null, "shares_at_the_fermi_level_percent": null}, "ground_state": {"method": "r²SCAN", "program": "our DFT code", "energy_above_hull_meV_per_atom": 35, "magnetic_order": "antiferromagnetic", "kind_of_order_is_decided_in_this_method": false}, "notes_on_the_results": {"notes": ["A run for this analysis departs from the ground state's: a moment differs by 0.15 μB. So one of the two isn't converged, or they are in different states. For that reason its figures, which follow, don't count as the crystal's values. Filled states per atom, of the shells that this analysis covers, with their centre, and in brackets their mean energies around the 10% and the 90% mark: Zn 3d, 10.0 electrons at −7.00 eV (−7.03 to −6.95); Al 3p, 3.7 electrons at −0.88 eV (−1.95 to −0.26). Energies are from the Fermi level, and states are counted down to −17 eV. A shell may have gaps between its marks, and a little weight in a distant band can pull either one far out.", "A run for this analysis departs from the ground state's: a moment differs by 0.15 μB. So one of the two isn't converged, or they are in different states. For that reason its figures, which follow, don't count as the crystal's values. States at the Fermi level, per eV and per atom of each element: Sr 4d 0.462, Zn 3d 0.005 and Al 3p 0.417. So the states there are 65% Sr 4d, 15% Al 3p and 21% in other orbitals. The d shell of Sr is wide enough to take in part of its neighbours' states, so its share can be too high. All the states, of both spins, per eV and atom: 0.520 at the Fermi level. Below it they average 0.760 over 0.3 eV and 0.755 over 1.5 eV, and above it 0.658 and 0.948. Within 1.5 eV of the Fermi level, and averaged over about 0.1 eV, that density is highest (1.46) at +1.25 eV. It is lowest (0.30) at the lower end of that range.", "The remaining notes are on the crystal's structure and ground state.", "The magnetic order is undecided, since the lowest states are too close to rank with confidence."]}, "run_times": {"this_property": ["Our DFT code, r²SCAN single point with density of states, 8 runs (22 atoms, 432-point k-mesh for the density of states, spin-polarised): from 21 min (90 k-points) to 41 min (210 k-points) on 16 vCPUs (AMD EPYC), summing to 3.9 h.", "Of these, the runs added for the analysis of the shells (methods run: r²SCAN) used 31 vCPU-hours.", "Of these, the runs added for the analysis of the Fermi level (methods run: r²SCAN) used 30 vCPU-hours.", "A calculation may also rest on runs that weren't added for it."]}}